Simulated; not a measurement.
{"formula": "Al(SO4)F", "space_group": "C2/c", "property": "Seebeck coefficient against doping and temperature", "of": {"carriers": "holes"}, "method": {"name": "Boltzmann equation at a constant relaxation time, on HSE06's bands with spin–orbit coupling, as our own script fitted them to its levels and r²SCAN's", "program": "The DFT code and BoltzTraP2 26.3.1", "known_error": "In our only tests with gaps over 1 eV in r²SCAN, on three oxides and TiCoSb, whose gaps reach 2.2 eV, it fell short of all 14 measured coefficients, typically by a third."}, "notes": ["BoltzTraP2 interpolated the bands from 366 k-points that symmetry leaves distinct, and misses further points near the edges by about 1 meV.", "Each mass is that of one parabolic band with as many holes and the same conductivity or Seebeck coefficient.", "The values without an axis are for grains of all orientations side by side. In so low a symmetry the axes are the conductivity's principal ones, which are found anew at each doping and temperature.", "While one sign of carrier conducts, the coefficient depends on how the relaxation time changes with energy, and not on its length. The second set of values has scattering in proportion to the density of states, which in doped crystals missed measurements by more, nearly always falling short, and sometimes had the wrong sign.", "Doping only moves the Fermi level in the static crystal's bands, which is crude at 10²¹ per cm³. Phonon drag and polarons are left out, and whether the crystal can be so doped or so heated isn't calculated.", "The remaining notes are on the crystal's structure and ground state.", "The gap in r²SCAN is typically 20 to 30% too narrow, by our tests."], "caution": "Some of these results are doubtful; see the notes after them.", "structure": {"cell": {"a": 6.549, "b": 7.651, "c": 6.81, "beta": 116.28}, "sites": [["Al", "4a", 0, 0, 0], ["S", "4e", 0, 0.3356, 0.25], ["O", "8f", 0.0803, 0.2257, 0.1201], ["O", "8f", 0.187, 0.448, 0.3962], ["F", "4e", 0, 0.9234, 0.25]], "relaxed_in": "r²SCAN", "starting_structure": "a calculated one from the Open Quantum Materials Database"}, "values": {"net_doping_per_cm3": [1e+18, 1e+19, 1e+20, 1e+21], "seebeck_coefficient_microvolt_per_K": {"300 K": [674, 476, 285, 135], "600 K": [780, 582, 385, 196], "900 K": [822, 624, 426, 230]}, "seebeck_coefficient_with_scattering_by_density_of_states_microvolt_per_K": {"300 K": [585, 388, 197, 52], "600 K": [706, 507, 312, 140], "900 K": [773, 575, 378, 192]}, "seebeck_coefficient_by_axis_microvolt_per_K": {"best conducting": {"300 K": [676, 479, 287, 131], "600 K": [774, 576, 379, 189], "900 K": [814, 616, 418, 222]}, "second": {"300 K": [674, 476, 286, 141], "600 K": [787, 589, 392, 204], "900 K": [830, 631, 433, 238]}, "third": {"300 K": [665, 468, 277, 136], "600 K": [784, 586, 389, 202], "900 K": [832, 634, 436, 241]}}, "conductivity_over_relaxation_time_1e18_per_ohm_m_s": {"300 K": [0.008, 0.08, 0.78, 6.6], "600 K": [0.0059, 0.059, 0.58, 5.3], "900 K": [0.0047, 0.047, 0.47, 4.4]}, "conductivity_over_relaxation_time_by_axis_1e18_per_ohm_m_s": {"best conducting": {"300 K": [0.012, 0.12, 1.2, 10], "600 K": [0.0089, 0.089, 0.88, 7.9], "900 K": [0.0069, 0.069, 0.69, 6.4]}, "second": {"300 K": [0.0089, 0.088, 0.86, 7.2], "600 K": [0.0067, 0.067, 0.66, 6.1], "900 K": [0.0056, 0.056, 0.56, 5.3]}, "third": {"300 K": [0.0028, 0.028, 0.27, 2.1], "600 K": [0.002, 0.02, 0.2, 1.8], "900 K": [0.0017, 0.017, 0.17, 1.6]}}, "fermi_level_below_the_valence_band_top_eV": {"300 K": [-0.13, -0.07, -0.01, 0.07], "600 K": [-0.34, -0.22, -0.1, 0.03], "900 K": [-0.57, -0.39, -0.21, -0.02]}, "conductivity_mass_in_electron_masses": {"300 K": [3.5, 3.5, 3.6, 4.3], "600 K": [4.8, 4.8, 4.9, 5.3], "900 K": [5.9, 5.9, 6.0, 6.3]}, "seebeck_mass_in_electron_masses": {"300 K": [4.1, 4.1, 4.2, 5.3], "600 K": [4.6, 4.6, 4.6, 4.7], "900 K": [4.3, 4.3, 4.3, 4.1]}, "highest_power_factor_over_relaxation_time_1e10_W_per_m_K2_s": {"300 K": 12, "600 K": 20, "900 K": 24}, "doping_at_that_power_factor_per_cm3": {"300 K": 1e+21, "600 K": 1e+21, "900 K": 1e+21}, "seebeck_coefficient_at_that_power_factor_microvolt_per_K": {"300 K": 135, "600 K": 196, "900 K": 230}, "gap_of_these_bands_eV": 8.41}, "ground_state": {"method": "r²SCAN", "program": "dft", "energy_above_hull_meV_per_atom": 0, "magnetic_order": "none"}, "notes_on_the_results": {"notes": ["The bands are r²SCAN's, corrected by a fit to HSE06's own levels at 54 k-points. Near the edges the fit misses a point that is left out of it by about 1 meV, on average.", "The bands have a gap of 8.41 eV, against a gap of 7.18 eV in r²SCAN with spin–orbit coupling.", "Within 0.3 eV of their top, the valence bands have maxima at Γ (one valley) and at the zone-boundary point k = (0, 0, 0.5) (one valley, 0.21 eV lower). Here k is in the reciprocal axes of the conventional cell. Valleys with a barrier of under 15 meV between them count as one.", "The highest power factor is sought among the dopings of 10¹⁷ to 10²¹ per cm³ that give the coefficient the carriers' own sign, and leave the Fermi level within 0.5 eV of the gap. At 300, 600 and 900 K it is still rising at one of those limits.", "The remaining notes are on the crystal's structure and ground state.", "The crystal's relaxation began in space group P-1 with 14 atoms in the primitive cell, and ended within 0.03 Å of the higher symmetry of space group C2/c."]}, "run_times": {"this_property": ["r²SCAN+SOC single point with band energies, 5 runs (14 atoms, 72 k-points): from 7 s (bands at 8 k-points) to 33 s (bands at 141 k-points) on 16 vCPUs (Intel Xeon), summing to 94 s.", "Gaussian-process model of a hybrid's correction to the bands, 3 runs: 2 s each on 4 vCPUs (Intel Xeon), summing to 6 s.", "HSE06+SOC single point with band energies, 2 runs (14 atoms, 45 k-points, light settings): 44 s (bands at 13 k-points) and 64 s (bands at 18 k-points) on 16 vCPUs (Intel Xeon).", "BoltzTraP2, band interpolation and Boltzmann transport (14 atoms, 7 bands, 366 irreducible k-points): 7 s on 4 vCPUs (Intel Xeon).", "BoltzTraP2, band interpolation and search for valleys (14 atoms, 7 bands, 366 irreducible k-points): 4 s on 4 vCPUs (Intel Xeon).", "Together these used 55 vCPU-minutes."]}}